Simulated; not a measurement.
{"formula": "Ca5Cu3", "space_group": "P4/mmm", "property": "Bader charges", "method": {"name": "r²SCAN, with Bader's analysis of the density", "program": "our DFT code", "known_error": "In our tests on over 100 crystals, our DFT code's and VASP's mean charges of an element differed by 0.01 e in the median, and by about 0.3 e at most, in perchlorates, where our DFT code's match a calculation with all the electrons."}, "notes": ["Sites are numbered by element in the order of the structure's list, and are given only where an element's atoms differ by 0.05 e or more.", "A Bader charge is not an oxidation state: in a salt it's usually smaller, and in an alloy it also counts how the atoms share the space.", "Our own script averages the atoms' charges, and gives any maximum of the density on a bond between two like atoms of a non-metal or metalloid to those atoms.", "Electrons between the atoms, as in an electride, count as an atom's unless the density has a maximum there."], "values": {"mean_charges_e": {"Ca": 1.15, "Cu": -1.92}, "charges_of_unlike_sites_e": {"Ca1": 1.29, "Ca2": 1.12, "Ca3": 1.12, "Cu1": -2.23, "Cu2": -1.77}, "mean_basin_volumes_Å3": {"Ca": 18.7, "Cu": 40.4}}, "structure": {"cell": {"a": 3.589, "c": 16.644}, "sites": [["Ca", "1a", 0, 0, 0], ["Ca", "2g", 0, 0, 0.2077], ["Ca", "2h", 0.5, 0.5, 0.397], ["Cu", "1b", 0, 0, 0.5], ["Cu", "2h", 0.5, 0.5, 0.1051]], "relaxed_in": "r²SCAN", "starting_structure": "a calculated one from the Alexandria database"}, "ground_state": {"method": "r²SCAN", "program": "our DFT code", "energy_above_hull_meV_per_atom": 88, "magnetic_order": "none"}, "notes_on_the_results": {"notes": ["The remaining notes are on the crystal's structure and ground state.", "Another structure of this formula, one built by analogy in space group I4/mcm, lies 56 meV per atom below the crystal."]}, "run_times": {"this_property": ["Our DFT code, r²SCAN single point with Bader charges (8 atoms, 392 k-points): 44 s on 4 vCPUs (Intel Xeon)."]}}